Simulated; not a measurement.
{"formula": "La2FePdO6", "space_group": "C2/m", "property": "magnetic ground state among collinear orders", "method": {"name": "r²SCAN+U (U = 2.5 eV on Fe)", "program": "dft", "known_error": "On oxides and halides with a U in our tests, it told rightly whether a magnet has a net moment or is an antiferromagnet in 158 of 184, missed measured ordered moments by 0.3 μB on average, and gave an order to 10 of 11 that really have none. Its competing phases and elements may have used any of our builds. Put on one zero, their energies agreed within 0.13 meV per atom in nine of ten, but about one magnetic run in fifty ended in another state."}, "notes": ["The moments are spins alone, and a site's is that within a sphere whose radius is about 0.4 of its atom's shortest bond.", "A label such as O2 counts that element's sites, in the structure's order."], "caution": "Some of these results are doubtful; see the notes after them.", "structure": {"cell": {"a": 9.901, "b": 5.506, "c": 5.599, "beta": 123.96}, "sites": [["La", "4i", 0.248, 0, 0.7357], ["Fe", "2a", 0, 0, 0], ["Pd", "2d", 0, 0.5, 0.5], ["O", "4i", 0.2325, 0, 0.1404], ["O", "8j", 0.0565, 0.249, 0.3048]], "relaxed_in": "r²SCAN+U (U = 2.5 eV on Fe)", "starting_structure": "a calculated one from the Alexandria database"}, "values": {"magnetic_order": "ferrimagnetic", "kind_of_order_is_decided_in_this_method": true, "net_moment_μB_per_formula_unit": 4.0, "magnetisation_T": 0.37, "site_moments_μB": {"Fe": 3.85, "Pd": -0.4, "O2": 0.07}, "list_of_orders_from_another_structure_or_filling": [{"order": "parallel spins on Fe with Pd opposed", "energy_meV_per_magnetic_atom": 0}, {"order": "spins opposed in 2/3 of the Fe–Fe pairs at 5.54 Å and 2/3 at 5.69 Å", "energy_meV_per_magnetic_atom": 78}, {"order": "spins opposed in 2/3 of the Fe–Fe pairs at 5.54 Å and 2/3 at 5.69 Å (0.2 μB on Pd)", "energy_meV_per_magnetic_atom": 82}, {"order": "spins opposed in 2/3 of the Fe–Fe pairs at 5.54 Å and 1/3 at 5.69 Å", "energy_meV_per_magnetic_atom": 124}, {"order": "spins opposed in all of the Fe–Fe pairs at 5.54 Å and none at 5.69 Å (0.6 μB on Pd)", "energy_meV_per_magnetic_atom": 152}]}, "ground_state": {"method": "r²SCAN+U", "program": "dft", "energy_above_hull_meV_per_atom": 51}, "notes_on_the_results": {"notes": ["By their coarse meshes of k-points, the list's energies can be several meV off.", "The runs in the list of orders had another structure, spin state or filling of the orbitals than the ground state, so their energies don't measure the coupling of its spins.", "The crystal's relaxation began in space group R-3 with 10 atoms in the primitive cell, and didn't keep that symmetry.", "The pairs that O bridges at over 140° are Fe–O–Pd at 3.93 Å (153°) and 4.11 Å (152°), all opposed.", "This is the lowest state found from 13 collinear starts. The list's distances and energies, per Fe, are from rougher runs with fewer k-points, on the structure to which parallel spins first relaxed. With the two compared states relaxed and with the full k-points, the best other state whose large spins aren't parallel lies 10.6 meV per Fe higher. The list leaves out further states, from +173 up.", "Parallel spins gain 99 meV per Fe on leaving the crystal's symmetry, under which the electrons share a degenerate level's orbitals equally. That comes from filling some of those orbitals rather than others, together with the distortion, and mostly from the filling if the atoms hardly move.", "The electrons with a U may settle in several states, and this is the lowest that a search found in this cell.", "The crystal has moments on Pd, which has no U, and in our tests on such compounds the gap in r²SCAN+U was typically a third of HSE06's."]}}